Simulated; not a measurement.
{"formula": "LaPt6B2", "space_group": "P6/mmm", "property": "optical response and colour of a metal", "method": {"name": "r²SCAN", "program": "dft", "known_error": "In our tests on 21 metals, its reflectance near 633 nm missed the measured one by 4 percentage points in the median, but by 19 to 28 in copper, TiN and AuAl₂, and in an earlier test by 38 in VN."}, "notes": ["The spectrum is that of independent particles, without local fields or spin–orbit coupling. The free electrons' damping isn't calculated, but taken as 0.1 eV. The transitions between bands are smeared by 0.1 eV, and their lifetimes, which would smooth peaks and dips, are left out.", "A reflectance is a flat surface's at normal incidence, and the colour is that of its mirror reflection in daylight. They and ε are means over polarisations. The film is free-standing and has that mean ε, and the sunlight is AM1.5G. The sphere is far smaller than the wavelength, and a value for a range is a mean over photon energy. The dip is the lowest clear local minimum from 390 to 750 nm, and its place is only rough.", "r²SCAN misplaces the f levels of La, so the transitions from or to them are unreliable.", "The lowest plasmon is taken as the first energy at which ε₁ rises through zero with an ε₂ under 2, or under 5 if that zero is sharp. The strongest peak of energy loss can lie far higher. Over 8 eV ε₁ often grazes zero, so the plasmon can be many eV wide, and another zero could have counted. Its energy hasn't been tested against measurement."], "structure": {"cell": {"a": 5.634, "c": 5.527}, "sites": [["La", "1a", 0, 0, 0], ["Pt", "6i", 0.5, 0, 0.248], ["B", "2d", "1/3", "2/3", 0.5]], "relaxed_in": "r²SCAN", "starting_structure": "a calculated one from the Alexandria database"}, "values": {"unscreened_plasma_energy_of_free_electrons_eV": 5.22, "least_unscreened_plasma_energy_over_polarisations_eV": 4.62, "polarisation_of_plasmon_and_onset": "across c", "lowest_plasmon_eV": 22.06, "interband_onset_eV": null, "reflectance_percent": {"450 nm": 56, "550 nm": 50, "633 nm": 45, "650 nm": 44}, "permittivity_at_633_nm": {"ε1": 6.9, "ε2": 16}, "dip_in_reflectance": {"wavelength_nm": 660, "reflectance_percent": 44}, "interband_ε2": {"0.5 eV": 35, "0.75 eV": 24, "1 eV": 16, "1.25 eV": 13, "1.5 eV": 17, "2 eV": 17, "3 eV": 12, "5 eV": 8.8}, "colour_CIELAB": {"L*": 76, "a*": -2, "b*": -5, "C*": 5}, "sunlight_absorbed_by_an_opaque_piece_percent": 44, "daylight_through_a_10_nm_film_percent": 22, "width_of_hyperbolic_range_eV": 0.0, "absorption_of_a_small_sphere_in_water_um2_per_um3": {"400 to 700 nm": 16, "700 to 1350 nm": 7.5}, "mean_interband_ε2_from_800_to_2500_nm": 19}, "ground_state": {"method": "r²SCAN", "program": "dft", "energy_above_hull_meV_per_atom": 0, "magnetic_order": "none"}, "notes_on_the_results": {"notes": ["The DFT code found the electrons' ground state again for the spectrum, with its own PAW datasets, at the structure that an earlier build had relaxed. The spectrum's ε₁ includes, at each photon energy, the part from the empty bands above those that are summed, and from the atoms' cores where their datasets allow that.", "The free electrons' plasma energy is 5.22 eV (5.5 across c and 4.6 along c). The plasmon is given for light polarised across c, where the crystal conducts best. That polarisation's ε₁ first rises through zero at 1.74 eV, but with an ε₂ of 12 that is too damped to count as a plasmon. The lowest zero that is sharp, or has little loss, is the plasmon at 22.06 eV.", "Up to 8 eV, the mean ε₂ of the transitions between bands has a local peak of 21 at 2.4 eV. For light polarised across c, the ε₂ of the transitions between bands is already over 1 at 0.3 eV, the lowest energy that is looked at, so no onset is given. A clear window, in which it stays under 1 just above the plasmon, is looked for only where the plasmon lies under 5 eV.", "At 633 nm, depending on the polarisation, it reflects 42% across c and 51% along c, a contrast of 10 points by the unrounded values.", "Between 0.5 and 5 eV, a small sphere of it in water absorbs with its most prominent peak at 1.76 eV, where its cross-section for each volume is 12 μm² per μm³ and ε is 0.39 + 12i for the polarisation that absorbs most. By 5 eV that cross-section has risen further, to 49. The sphere's plasmon needs ε₁ near −3.5 and a small ε₂.", "From 3.20 eV to 5.83 eV, ε₁ is negative for one polarisation and positive for another, and that is the widest of several such stretches. But to count as hyperbolic it has to be larger in size than ε₂ in both, and no such range is 0.05 eV wide. Within that stretch it comes nearest at 3.84 eV, where ε is 2.4 + 7.4i across c and −3.0 + 9.1i along c."]}, "run_times": {"this_property": ["r²SCAN single point with independent-particle optics (9 atoms, 8×8×8 k-mesh, 89 empty bands, k·p interpolation between the k-points): 68 s on 16 vCPUs (Intel Xeon)."]}}